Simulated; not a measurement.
{"formula": "Mg14NiAlO16", "space_group": "Pmmm", "property": "magnetic ground state among collinear orders", "method": {"name": "r²SCAN+U (U = 2.4 eV on Ni)", "program": "dft", "known_error": "On oxides and halides with a U in our tests, it told rightly whether a magnet has a net moment or is an antiferromagnet in 158 of 184, missed measured ordered moments by 0.3 μB on average, and gave an order to 10 of 11 that really have none. Its competing phases and elements may have used any of our builds. Put on one zero, their energies agreed within 0.13 meV per atom in nine of ten, but about one magnetic run in fifty ended in another state."}, "notes": ["The moments are spins alone, and a site's is that within a sphere whose radius is about 0.4 of its atom's shortest bond.", "In our tests on oxides, the gap in r²SCAN with a U missed measured ones by 0.5 eV on average, and was about as often too wide as too narrow."], "caution": "Some of these results are doubtful; see the notes after them.", "values": {"magnetic_order": "antiferromagnetic", "kind_of_order_is_decided_in_this_method": true, "net_moment_μB_per_formula_unit": 0.0, "site_moments_μB": {"Ni": [0.93, -0.93]}, "list_of_orders": [{"order": "the ground state's order (spins opposed in all of the Ni–Ni pairs at 4.17 Å, all at 8.34 Å and all at 8.53 Å)", "energy_meV_per_magnetic_atom": -15.0}, {"order": "spins opposed in all of the Ni–Ni pairs at 4.17 Å, none at 8.34 Å and all at 8.53 Å", "energy_meV_per_magnetic_atom": -14.9}, {"order": "spins opposed in all of the Ni–Ni pairs at 4.17 Å, all at 8.34 Å and none at 8.53 Å", "energy_meV_per_magnetic_atom": -14.9}, {"order": "spins opposed in all of the Ni–Ni pairs at 4.17 Å, none at 8.34 Å and none at 8.53 Å", "energy_meV_per_magnetic_atom": -14.9}, {"order": "parallel spins", "energy_meV_per_magnetic_atom": 0}]}, "structure": {"cell": {"a": 4.169, "b": 8.341, "c": 8.534}, "sites": [["Mg", "1a", 0, 0, 0], ["Mg", "1c", 0, 0, 0.5], ["Mg", "2o", 0.5, 0.2537, 0], ["Mg", "2p", 0.5, 0.25, 0.5], ["Mg", "2s", 0.5, 0, 0.2481], ["Mg", "2t", 0.5, 0.5, 0.245], ["Mg", "4u", 0, 0.2534, 0.2458], ["Ni", "1e", 0, 0.5, 0], ["Al", "1g", 0, 0.5, 0.5], ["O", "1b", 0.5, 0, 0], ["O", "1d", 0.5, 0, 0.5], ["O", "1f", 0.5, 0.5, 0], ["O", "1h", 0.5, 0.5, 0.5], ["O", "2m", 0, 0.2439, 0], ["O", "2n", 0, 0.2606, 0.5], ["O", "2q", 0, 0, 0.254], ["O", "2r", 0, 0.5, 0.2883], ["O", "4v", 0.5, 0.2512, 0.2504]], "relaxed_in": "r²SCAN+U (U = 2.4 eV on Ni)", "starting_structure": "a calculated one from the Materials Project"}, "ground_state": {"method": "r²SCAN+U", "program": "dft", "energy_above_hull_meV_per_atom": 69}, "notes_on_the_results": {"notes": ["By their coarse meshes of k-points, the list's energies can be several meV off.", "The lowest calculated mixture of competing phases rests on the fitted energy of Ni, with which that metal's compounds are usually off by 0.1 eV for each of its atoms, and seldom by over 0.3. Alloys and other metal-rich compounds of Ni are left out in r²SCAN+U, and one of them might lower the mixture.", "Spins are opposed in all of the Ni–Ni pairs at 4.17 Å. The spins form alternating (111) layers, 3.4 Å apart. The pairs that O bridges at over 140° are Ni–O–Ni at 4.17 Å (180°), all opposed.", "This is the lowest state found from 13 collinear starts. The list's distances and energies, per Ni, are from rougher runs with fewer k-points, on the structure relaxed from parallel spins. With the full k-points, and relaxed only where that promised a gain, this state lies 14.9 meV per Ni below parallel spins. Relaxing this order promised next to no gain, so its structure is the one to which the parallel start relaxed. The list leaves out further states, from −0.1 up.", "The electrons with a U may settle in several states, and this is the lowest that a search found in this cell."]}}